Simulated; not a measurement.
{"material": "amorphous B₀.₆Ta₀.₄O₁.₉ on GaN", "family": "amorphous insulators on GaN and silicon carbide", "design": {"channel": "GaN", "host": "B", "guest": "Ta", "share": 0.4, "nitrogen": 0}, "what": "one periodic stack of amorphous B₀.₆Ta₀.₄O₁.₉ and GaN(0001), with two interfaces", "formula": "Ga120Ta16B24H18N120O85", "method": "Quenched from the melt with the learned potential PET-MAD, and partly relaxed in r²SCAN with the channel's inner planes held. The barriers use this stack's line-up, HSE06 edges for the channel, and dielectric-dependent PBE0 edges for the vibrating glass. The channel is two mirrored halves, whose backs are capped with hydrogen and face each other across a gap.", "check_against_measurements": {"summary": "Barriers for holes were compared with 18 photoemission values from three groups, mostly of simple oxides on GaN. A change of insulator within one group's values was 0.63 eV off, against 1.03 eV for predicting no change, but among the metal oxides alone it was hardly better than predicting no change. Barriers for electrons failed the same check (1.6 eV off, no better than no change), and oxynitrides, the interface's own dipole and the other properties are unchecked.", "properties": {"barrier for holes": {"bar": "missed, with an error in a change of 0.63 eV, where 0.5 was allowed and predicting no change gives 1.03", "least_change_taken_as_resolved": "0.65 eV"}}, "failed": {"barrier for electrons": "an error in a change of 1.63 eV, against a bar of 0.50 and 1.60 for predicting no change"}}, "known_limit": "Against 12 measured cases on GaN and SiC, ten of this method's conduction edges were within about 0.8 eV, as often high as low. MgO's was about 3 eV too low, and that of an oxide of Al and Ti 1.5 eV too high. So a change in the barrier for electrons between insulators was no better than predicting none.", "caveats": ["By our own rule, a cell is partly crystallised if its cations' strongest Bragg peak is over half a perfect crystal's. Glassy ones have 0.15 to 0.4 of it, and some lie between.", "The hybrid's gaps of these glasses can miss those of real films by about 2 eV either way. Silica's is 9.9 eV against a measured 8.9 (Afanas'ev and Stesmans, 2000), and MgO's barriers on GaN are 2.3 eV for holes and 0.1 for electrons, against a measured 1.2 and 2.8 (Supardan and colleagues, 2019)."], "quench_ps": 13.8, "partly_crystallised": false, "strongest_bragg_peak_of_the_cations": 0.159, "barriers_ev": {"electrons": 1.862, "holes": 1.755}, "r2scan_gap_at_one_k_point_ev": 2.388, "largest_force_left_ev_angstrom": 0.425, "structure_from_learned_potential": {"lattice_angstrom": [[9.567, 5.524, 0.0], [-9.567, 5.524, 0.0], [0.0, 0.0, 45.955]], "sites_fractional": [["Ga", 0.9992, 0.5069, 0.6129], ["Ga", 0.172, 0.834, 0.6106], ["Ga", 0.0049, 0.0044, 0.6087], ["Ga", 0.1657, 0.3396, 0.6106], ["Ga", 0.3275, 0.664, 0.6119], ["Ga", 0.33, 0.1683, 0.6074], ["Ga", 0.4977, 0.5006, 0.6072], ["Ga", 0.6649, 0.8347, 0.6094], ["Ga", 0.495, 0.0067, 0.6108], ["Ga", 0.6664, 0.3377, 0.61], ["Ga", 0.8342, 0.6703, 0.609], ["Ga", 0.8327, 0.1672, 0.609], ["N", 0.1644, 0.6649, 0.5962], ["N", 0.33, 0.0022, 0.5948], ["N", 0.1659, 0.1751, 0.5952], ["N", 0.3312, 0.501, 0.5956], ["N", 0.4954, 0.8362, 0.5988], ["N", 0.4991, 0.3337, 0.5953], ["N", 0.6663, 0.6698, 0.5951], ["N", 0.8339, 0.9992, 0.5962], ["N", 0.6677, 0.1699, 0.5966], ["N", 0.8336, 0.5025, 0.5967], ["N", 0.005, 0.8366, 0.5971], ["N", 0.998, 0.3388, 0.5974], ["Ga", 0.1661, 0.6658, 0.5544], ["Ga", 0.3327, 0.9996, 0.5534], ["Ga", 0.1668, 0.1686, 0.5533], ["Ga", 0.3324, 0.4999, 0.5537], ["Ga", 0.4984, 0.8334, 0.555], ["Ga", 0.5002, 0.3332, 0.5533], ["Ga", 0.667, 0.6673, 0.5533], ["Ga", 0.8334, 0.9996, 0.5537], ["Ga", 0.6666, 0.1671, 0.5542], ["Ga", 0.834, 0.5, 0.5543], ["Ga", 0.0015, 0.8338, 0.5541], ["Ga", 0.0002, 0.3351, 0.5546], ["N", 0.0, 0.5, 0.5401], ["N", 0.1667, 0.8333, 0.5401], ["N", 0.0, 0.0, 0.5401], ["N", 0.1667, 0.3333, 0.5401], ["N", 0.3333, 0.6667, 0.5401], ["N", 0.3333, 0.1667, 0.5401], ["N", 0.5, 0.5, 0.5401], ["N", 0.6667, 0.8333, 0.5401], ["N", 0.5, 0.0, 0.5401], ["N", 0.6667, 0.3333, 0.5401], ["N", 0.8333, 0.6667, 0.5401], ["N", 0.8333, 0.1667, 0.5401], ["Ga", 0.0, 0.5, 0.4975], ["Ga", 0.1667, 0.8333, 0.4975], ["Ga", 0.0, 0.0, 0.4975], ["Ga", 0.1667, 0.3333, 0.4975], ["Ga", 0.3333, 0.6667, 0.4975], ["Ga", 0.3333, 0.1667, 0.4975], ["Ga", 0.5, 0.5, 0.4975], ["Ga", 0.6667, 0.8333, 0.4975], ["Ga", 0.5, 0.0, 0.4975], ["Ga", 0.6667, 0.3333, 0.4975], ["Ga", 0.8333, 0.6667, 0.4975], ["Ga", 0.8333, 0.1667, 0.4975], ["N", 0.1667, 0.6667, 0.4836], ["N", 0.3333, 1.0, 0.4836], ["N", 0.1667, 0.1667, 0.4836], ["N", 0.3333, 0.5, 0.4836], ["N", 0.5, 0.8333, 0.4836], ["N", 0.5, 0.3333, 0.4836], ["N", 0.6667, 0.6667, 0.4836], ["N", 0.8333, 1.0, 0.4836], ["N", 0.6667, 0.1667, 0.4836], ["N", 0.8333, 0.5, 0.4836], ["N", 0.0, 0.8333, 0.4836], ["N", 1.0, 0.3333, 0.4836], ["Ga", 0.1667, 0.6667, 0.441], ["Ga", 0.3333, 1.0, 0.441], ["Ga", 0.1667, 0.1667, 0.441], ["Ga", 0.3333, 0.5, 0.441], ["Ga", 0.5, 0.8333, 0.441], ["Ga", 0.5, 0.3333, 0.441], ["Ga", 0.6667, 0.6667, 0.441], ["Ga", 0.8333, 1.0, 0.441], ["Ga", 0.6667, 0.1667, 0.441], ["Ga", 0.8333, 0.5, 0.441], ["Ga", 0.0, 0.8333, 0.441], ["Ga", 1.0, 0.3333, 0.441], ["N", 0.0, 0.5, 0.4271], ["N", 0.1667, 0.8333, 0.4271], ["N", 0.0, 0.0, 0.4271], ["N", 0.1667, 0.3333, 0.4271], ["N", 0.3333, 0.6667, 0.4271], ["N", 0.3333, 0.1667, 0.4271], ["N", 0.5, 0.5, 0.4271], ["N", 0.6667, 0.8333, 0.4271], ["N", 0.5, 0.0, 0.4271], ["N", 0.6667, 0.3333, 0.4271], ["N", 0.8333, 0.6667, 0.4271], ["N", 0.8333, 0.1667, 0.4271], ["Ga", 0.0, 0.5, 0.3845], ["Ga", 0.1667, 0.8333, 0.3845], ["Ga", 0.0, 0.0, 0.3845], ["Ga", 0.1667, 0.3333, 0.3845], ["Ga", 0.3333, 0.6667, 0.3845], ["Ga", 0.3333, 0.1667, 0.3845], ["Ga", 0.5, 0.5, 0.3845], ["Ga", 0.6667, 0.8333, 0.3845], ["Ga", 0.5, 0.0, 0.3845], ["Ga", 0.6667, 0.3333, 0.3845], ["Ga", 0.8333, 0.6667, 0.3845], ["Ga", 0.8333, 0.1667, 0.3845], ["N", 0.1667, 0.6667, 0.3706], ["N", 0.3333, 1.0, 0.3706], ["N", 0.1667, 0.1667, 0.3706], ["N", 0.3333, 0.5, 0.3706], ["N", 0.5, 0.8333, 0.3706], ["N", 0.5, 0.3333, 0.3706], ["N", 0.6667, 0.6667, 0.3706], ["N", 0.8333, 1.0, 0.3706], ["N", 0.6667, 0.1667, 0.3706], ["N", 0.8333, 0.5, 0.3706], ["N", 0.0, 0.8333, 0.3706], ["N", 1.0, 0.3333, 0.3706], ["H", 0.3333, 1.0, 0.3484], ["H", 0.1667, 0.1667, 0.3484], ["H", 0.3333, 0.5, 0.3484], ["H", 0.5, 0.8333, 0.3484], ["H", 0.6667, 0.6667, 0.3484], ["H", 0.6667, 0.1667, 0.3484], ["H", 0.8333, 0.5, 0.3484], ["H", 0.0, 0.8333, 0.3484], ["H", 1.0, 0.3333, 0.3484], ["Ga", 0.9976, 0.4978, 0.0074], ["Ga", 0.162, 0.8308, 0.0015], ["Ga", 0.9935, 0.9922, 0.9996], ["Ga", 0.1638, 0.3277, 0.0002], ["Ga", 0.3348, 0.6649, 0.9982], ["Ga", 0.33, 0.1633, 0.9999], ["Ga", 0.4991, 0.4959, 0.9997], ["Ga", 0.664, 0.8293, 0.0003], ["Ga", 0.4922, 0.9973, 0.9985], ["Ga", 0.6679, 0.3332, 0.9986], ["Ga", 0.8297, 0.6608, 0.999], ["Ga", 0.827, 0.1611, 0.0016], ["N", 0.167, 0.6643, 0.0137], ["N", 0.3288, 0.9978, 0.0149], ["N", 0.1607, 0.1597, 0.0139], ["N", 0.331, 0.4969, 0.0135], ["N", 0.4963, 0.833, 0.0133], ["N", 0.4994, 0.3287, 0.0136], ["N", 0.6643, 0.6616, 0.0139], ["N", 0.8295, 0.9962, 0.0144], ["N", 0.6606, 0.1634, 0.0132], ["N", 0.8319, 0.4971, 0.0156], ["N", 0.9935, 0.8267, 0.0143], ["N", 0.9975, 0.3295, 0.0139], ["Ga", 0.1689, 0.6682, 0.057], ["Ga", 0.3337, 0.0006, 0.0566], ["Ga", 0.166, 0.1649, 0.0563], ["Ga", 0.3337, 0.5001, 0.056], ["Ga", 0.4997, 0.8339, 0.0558], ["Ga", 0.5, 0.3326, 0.056], ["Ga", 0.6664, 0.6658, 0.0561], ["Ga", 0.8329, 0.9988, 0.0566], ["Ga", 0.6649, 0.1663, 0.0559], ["Ga", 0.8314, 0.4999, 0.0575], ["Ga", 0.9987, 0.8324, 0.0564], ["Ga", 0.0, 0.3314, 0.0573], ["N", 0.0, 0.5, 0.0704], ["N", 0.1667, 0.8333, 0.0704], ["N", 0.0, 0.0, 0.0704], ["N", 0.1667, 0.3333, 0.0704], ["N", 0.3333, 0.6667, 0.0704], ["N", 0.3333, 0.1667, 0.0704], ["N", 0.5, 0.5, 0.0704], ["N", 0.6667, 0.8333, 0.0704], ["N", 0.5, 0.0, 0.0704], ["N", 0.6667, 0.3333, 0.0704], ["N", 0.8333, 0.6667, 0.0704], ["N", 0.8333, 0.1667, 0.0704], ["Ga", 0.0, 0.5, 0.113], ["Ga", 0.1667, 0.8333, 0.113], ["Ga", 0.0, 0.0, 0.113], ["Ga", 0.1667, 0.3333, 0.113], ["Ga", 0.3333, 0.6667, 0.113], ["Ga", 0.3333, 0.1667, 0.113], ["Ga", 0.5, 0.5, 0.113], ["Ga", 0.6667, 0.8333, 0.113], ["Ga", 0.5, 0.0, 0.113], ["Ga", 0.6667, 0.3333, 0.113], ["Ga", 0.8333, 0.6667, 0.113], ["Ga", 0.8333, 0.1667, 0.113], ["N", 0.1667, 0.6667, 0.127], ["N", 0.3333, 1.0, 0.127], ["N", 0.1667, 0.1667, 0.127], ["N", 0.3333, 0.5, 0.127], ["N", 0.5, 0.8333, 0.127], ["N", 0.5, 0.3333, 0.127], ["N", 0.6667, 0.6667, 0.127], ["N", 0.8333, 1.0, 0.127], ["N", 0.6667, 0.1667, 0.127], ["N", 0.8333, 0.5, 0.127], ["N", 0.0, 0.8333, 0.127], ["N", 1.0, 0.3333, 0.127], ["Ga", 0.1667, 0.6667, 0.1695], ["Ga", 0.3333, 1.0, 0.1695], ["Ga", 0.1667, 0.1667, 0.1695], ["Ga", 0.3333, 0.5, 0.1695], ["Ga", 0.5, 0.8333, 0.1695], ["Ga", 0.5, 0.3333, 0.1695], ["Ga", 0.6667, 0.6667, 0.1695], ["Ga", 0.8333, 1.0, 0.1695], ["Ga", 0.6667, 0.1667, 0.1695], ["Ga", 0.8333, 0.5, 0.1695], ["Ga", 0.0, 0.8333, 0.1695], ["Ga", 1.0, 0.3333, 0.1695], ["N", 0.0, 0.5, 0.1835], ["N", 0.1667, 0.8333, 0.1835], ["N", 0.0, 0.0, 0.1835], ["N", 0.1667, 0.3333, 0.1835], ["N", 0.3333, 0.6667, 0.1835], ["N", 0.3333, 0.1667, 0.1835], ["N", 0.5, 0.5, 0.1835], ["N", 0.6667, 0.8333, 0.1835], ["N", 0.5, 0.0, 0.1835], ["N", 0.6667, 0.3333, 0.1835], ["N", 0.8333, 0.6667, 0.1835], ["N", 0.8333, 0.1667, 0.1835], ["Ga", 0.0, 0.5, 0.2261], ["Ga", 0.1667, 0.8333, 0.2261], ["Ga", 0.0, 0.0, 0.2261], ["Ga", 0.1667, 0.3333, 0.2261], ["Ga", 0.3333, 0.6667, 0.2261], ["Ga", 0.3333, 0.1667, 0.2261], ["Ga", 0.5, 0.5, 0.2261], ["Ga", 0.6667, 0.8333, 0.2261], ["Ga", 0.5, 0.0, 0.2261], ["Ga", 0.6667, 0.3333, 0.2261], ["Ga", 0.8333, 0.6667, 0.2261], ["Ga", 0.8333, 0.1667, 0.2261], ["N", 0.1667, 0.6667, 0.24], ["N", 0.3333, 1.0, 0.24], ["N", 0.1667, 0.1667, 0.24], ["N", 0.3333, 0.5, 0.24], ["N", 0.5, 0.8333, 0.24], ["N", 0.5, 0.3333, 0.24], ["N", 0.6667, 0.6667, 0.24], ["N", 0.8333, 1.0, 0.24], ["N", 0.6667, 0.1667, 0.24], ["N", 0.8333, 0.5, 0.24], ["N", 0.0, 0.8333, 0.24], ["N", 1.0, 0.3333, 0.24], ["H", 0.3333, 1.0, 0.2622], ["H", 0.1667, 0.1667, 0.2622], ["H", 0.3333, 0.5, 0.2622], ["H", 0.5, 0.8333, 0.2622], ["H", 0.6667, 0.6667, 0.2622], ["H", 0.6667, 0.1667, 0.2622], ["H", 0.8333, 0.5, 0.2622], ["H", 0.0, 0.8333, 0.2622], ["H", 1.0, 0.3333, 0.2622], ["Ta", 0.6591, 0.6246, 0.6686], ["O", 0.0308, 0.6612, 0.6985], ["O", 0.8218, 0.1557, 0.9621], ["O", 0.4886, 0.8061, 0.7389], ["Ta", 0.2487, 0.9314, 0.7689], ["O", 0.5039, 0.0427, 0.8653], ["O", 0.9148, 0.6088, 0.7807], ["O", 0.9066, 0.3396, 0.9136], ["O", 0.371, 0.3084, 0.8226], ["O", 0.6469, 0.4706, 0.8144], ["O", 0.9013, 0.473, 0.8734], ["B", 0.2608, 0.8969, 0.6717], ["O", 0.1899, 0.7579, 0.7899], ["O", 0.1573, 0.2979, 0.9607], ["Ta", 0.8174, 0.1461, 0.9229], ["O", 0.9698, 0.1208, 0.9089], ["B", 0.664, 0.5314, 0.7284], ["O", 0.056, 0.0533, 0.6477], ["B", 0.1872, 0.0828, 0.6641], ["O", 0.1666, 0.8479, 0.9622], ["O", 0.6182, 0.7344, 0.6961], ["O", 0.5096, 0.3319, 0.8748], ["O", 0.2815, 0.6954, 0.8656], ["B", 0.0529, 0.5788, 0.6795], ["O", 0.0721, 0.2255, 0.753], ["B", 0.6151, 0.8251, 0.9357], ["O", 0.9985, 0.5398, 0.6525], ["O", 0.3165, 0.1733, 0.6478], ["O", 0.6359, 0.0491, 0.7874], ["O", 0.6251, 0.7831, 0.9626], ["B", 0.2906, 0.283, 0.6993], ["O", 0.1908, 0.9698, 0.6769], ["B", 0.6635, 0.3616, 0.8054], ["O", 0.6195, 0.2468, 0.8219], ["Ta", 0.3155, 0.3513, 0.938], ["B", 0.0305, 0.7646, 0.7152], ["O", 0.1401, 0.5227, 0.6893], ["O", 0.8489, 0.1434, 0.6483], ["O", 0.4688, 0.8498, 0.8257], ["B", 0.9277, 0.9219, 0.7166], ["O", 0.946, 0.2966, 0.8543], ["O", 0.4117, 0.0055, 0.7484], ["O", 0.6954, 0.0672, 0.7378], ["B", 0.7943, 0.7581, 0.8681], ["O", 0.4245, 0.5497, 0.8513], ["O", 0.3682, 0.0205, 0.8102], ["Ta", 0.5688, 0.0522, 0.8256], ["O", 0.3124, 0.1542, 0.9591], ["O", 0.7739, 0.5292, 0.74], ["O", 0.5799, 0.1667, 0.7015], ["B", 0.7264, 0.0644, 0.7661], ["O", 0.4731, 0.4505, 0.9607], ["B", 0.9293, 0.4097, 0.8513], ["O", 0.731, 0.9333, 0.9222], ["O", 0.6517, 0.5108, 0.6993], ["Ta", 0.2971, 0.9894, 0.9391], ["O", 0.9448, 0.9462, 0.9613], ["Ta", 0.4745, 0.6496, 0.7557], ["Ta", 0.9781, 0.1518, 0.6742], ["B", 0.5319, 0.0962, 0.8922], ["O", 0.9685, 0.1069, 0.8408], ["O", 0.1239, 0.8311, 0.7374], ["O", 0.8386, 0.8555, 0.8461], ["O", 0.3271, 0.5118, 0.9201], ["Ta", 0.954, 0.9495, 0.9212], ["O", 0.31, 0.2535, 0.9045], ["B", 0.8006, 0.5051, 0.7673], ["O", 0.2056, 0.5449, 0.811], ["O", 0.9457, 0.4682, 0.8241], ["O", 0.9786, 0.2691, 0.7038], ["O", 0.5042, 0.5086, 0.6472], ["B", 0.8781, 0.4381, 0.9027], ["O", 0.3019, 0.1156, 0.8635], ["B", 0.378, 0.6383, 0.9346], ["O", 0.5782, 0.5631, 0.7443], ["Ta", 0.3716, 0.6581, 0.8299], ["O", 0.1307, 0.9779, 0.9163], ["O", 0.4373, 0.1294, 0.9056], ["O", 0.4926, 0.0772, 0.6466], ["O", 0.4859, 0.6607, 0.7958], ["O", 0.5999, 0.9353, 0.6833], ["O", 0.1366, 0.3549, 0.6525], ["B", 0.288, 0.7734, 0.8866], ["O", 0.661, 0.8061, 0.6495], ["B", 0.8834, 0.1611, 0.845], ["O", 0.8529, 0.7962, 0.8952], ["O", 0.3149, 0.6454, 0.9591], ["B", 0.1963, 0.4932, 0.6634], ["O", 0.2392, 0.8248, 0.6465], ["O", 0.4518, 0.0016, 0.9595], ["O", 0.4904, 0.7517, 0.921], ["B", 0.7882, 0.4979, 0.9477], ["O", 0.8868, 0.9831, 0.6954], ["O", 0.2888, 0.5297, 0.7523], ["Ta", 0.1199, 0.3863, 0.7314], ["O", 0.7437, 0.0867, 0.8409], ["O", 0.9318, 0.804, 0.7091], ["B", 0.9572, 0.9779, 0.8391], ["B", 0.3844, 0.2062, 0.8867], ["O", 0.0734, 0.9786, 0.8293], ["O", 0.409, 0.2791, 0.698], ["B", 0.6253, 0.834, 0.677], ["Ta", 0.5188, 0.9815, 0.7162], ["O", 0.8523, 0.0737, 0.7739], ["O", 0.6889, 0.6254, 0.8627], ["O", 0.8261, 0.6231, 0.9605], ["O", 0.1701, 0.1694, 0.6876], ["O", 0.7165, 0.3687, 0.9603], ["Ta", 0.5052, 0.2178, 0.6707], ["O", 0.6472, 0.1185, 0.907], ["O", 0.2093, 0.0681, 0.7795], ["O", 0.7229, 0.3733, 0.7787], ["O", 0.6483, 0.3605, 0.6498], ["O", 0.2839, 0.8429, 0.9076], ["Ta", 0.0567, 0.5657, 0.7916], ["Ta", 0.5346, 0.4604, 0.8468], ["O", 0.2733, 0.388, 0.7095], ["O", 0.8303, 0.5067, 0.9188], ["O", 0.8233, 0.6813, 0.6484], ["O", 0.2987, 0.6024, 0.6497], ["Ta", 0.2695, 0.1127, 0.8238], ["B", 0.9595, 0.0912, 0.7567], ["O", 0.9589, 0.9792, 0.7436], ["O", 0.346, 0.8971, 0.6935], ["O", 0.0331, 0.4632, 0.7569]]}, "structure_after_r2scan": {"lattice_angstrom": [[9.567, 5.524, 0.0], [-9.567, 5.524, 0.0], [0.0, 0.0, 45.955]], "sites_fractional": [["Ga", 0.0011, 0.5095, 0.6132], ["Ga", 0.1779, 0.8356, 0.6122], ["Ga", 0.0062, 0.0046, 0.6089], ["Ga", 0.1665, 0.3395, 0.6108], ["Ga", 0.33, 0.6645, 0.6118], ["Ga", 0.3313, 0.168, 0.6079], ["Ga", 0.4977, 0.499, 0.6074], ["Ga", 0.6652, 0.8347, 0.6105], ["Ga", 0.4984, 0.0071, 0.6099], ["Ga", 0.6667, 0.3366, 0.6102], ["Ga", 0.8352, 0.6711, 0.6102], ["Ga", 0.8342, 0.1685, 0.6098], ["N", 0.1672, 0.6672, 0.5967], ["N", 0.3325, 0.0028, 0.5949], ["N", 0.1677, 0.1753, 0.5953], ["N", 0.332, 0.5007, 0.5956], ["N", 0.4977, 0.8359, 0.5986], ["N", 0.4996, 0.3333, 0.5953], ["N", 0.6665, 0.6701, 0.5958], ["N", 0.8344, 0.9989, 0.597], ["N", 0.6721, 0.1722, 0.5959], ["N", 0.8349, 0.5041, 0.5973], ["N", 0.0079, 0.8367, 0.5981], ["N", 0.9996, 0.3402, 0.5978], ["Ga", 0.1664, 0.6664, 0.5546], ["Ga", 0.3328, 0.9997, 0.5534], ["Ga", 0.1673, 0.1688, 0.5534], ["Ga", 0.3325, 0.4998, 0.5537], ["Ga", 0.499, 0.8333, 0.5548], ["Ga", 0.5002, 0.333, 0.5534], ["Ga", 0.667, 0.6674, 0.5537], ["Ga", 0.8332, 0.9996, 0.5541], ["Ga", 0.6676, 0.1678, 0.5539], ["Ga", 0.8341, 0.5003, 0.5546], ["Ga", 0.002, 0.8335, 0.5547], ["Ga", 0.0002, 0.3352, 0.5548], ["N", 0.0, 0.5, 0.5401], ["N", 0.1667, 0.8333, 0.5401], ["N", 0.0, 0.0, 0.5401], ["N", 0.1667, 0.3333, 0.5401], ["N", 0.3333, 0.6667, 0.5401], ["N", 0.3333, 0.1667, 0.5401], ["N", 0.5, 0.5, 0.5401], ["N", 0.6667, 0.8333, 0.5401], ["N", 0.5, 0.0, 0.5401], ["N", 0.6667, 0.3333, 0.5401], ["N", 0.8333, 0.6667, 0.5401], ["N", 0.8333, 0.1667, 0.5401], ["Ga", 0.0, 0.5, 0.4975], ["Ga", 0.1667, 0.8333, 0.4975], ["Ga", 0.0, 0.0, 0.4975], ["Ga", 0.1667, 0.3333, 0.4975], ["Ga", 0.3333, 0.6667, 0.4975], ["Ga", 0.3333, 0.1667, 0.4975], ["Ga", 0.5, 0.5, 0.4975], ["Ga", 0.6667, 0.8333, 0.4975], ["Ga", 0.5, 0.0, 0.4975], ["Ga", 0.6667, 0.3333, 0.4975], ["Ga", 0.8333, 0.6667, 0.4975], ["Ga", 0.8333, 0.1667, 0.4975], ["N", 0.1667, 0.6667, 0.4836], ["N", 0.3333, 1.0, 0.4836], ["N", 0.1667, 0.1667, 0.4836], ["N", 0.3333, 0.5, 0.4836], ["N", 0.5, 0.8333, 0.4836], ["N", 0.5, 0.3333, 0.4836], ["N", 0.6667, 0.6667, 0.4836], ["N", 0.8333, 1.0, 0.4836], ["N", 0.6667, 0.1667, 0.4836], ["N", 0.8333, 0.5, 0.4836], ["N", 0.0, 0.8333, 0.4836], ["N", 1.0, 0.3333, 0.4836], ["Ga", 0.1667, 0.6667, 0.441], ["Ga", 0.3333, 1.0, 0.441], ["Ga", 0.1667, 0.1667, 0.441], ["Ga", 0.3333, 0.5, 0.441], ["Ga", 0.5, 0.8333, 0.441], ["Ga", 0.5, 0.3333, 0.441], ["Ga", 0.6667, 0.6667, 0.441], ["Ga", 0.8333, 1.0, 0.441], ["Ga", 0.6667, 0.1667, 0.441], ["Ga", 0.8333, 0.5, 0.441], ["Ga", 0.0, 0.8333, 0.441], ["Ga", 1.0, 0.3333, 0.441], ["N", 0.0, 0.5, 0.4271], ["N", 0.1667, 0.8333, 0.4271], ["N", 0.0, 0.0, 0.4271], ["N", 0.1667, 0.3333, 0.4271], ["N", 0.3333, 0.6667, 0.4271], ["N", 0.3333, 0.1667, 0.4271], ["N", 0.5, 0.5, 0.4271], ["N", 0.6667, 0.8333, 0.4271], ["N", 0.5, 0.0, 0.4271], ["N", 0.6667, 0.3333, 0.4271], ["N", 0.8333, 0.6667, 0.4271], ["N", 0.8333, 0.1667, 0.4271], ["Ga", 0.0, 0.5, 0.3845], ["Ga", 0.1667, 0.8333, 0.3845], ["Ga", 0.0, 0.0, 0.3845], ["Ga", 0.1667, 0.3333, 0.3845], ["Ga", 0.3333, 0.6667, 0.3845], ["Ga", 0.3333, 0.1667, 0.3845], ["Ga", 0.5, 0.5, 0.3845], ["Ga", 0.6667, 0.8333, 0.3845], ["Ga", 0.5, 0.0, 0.3845], ["Ga", 0.6667, 0.3333, 0.3845], ["Ga", 0.8333, 0.6667, 0.3845], ["Ga", 0.8333, 0.1667, 0.3845], ["N", 0.1667, 0.6667, 0.3706], ["N", 0.3333, 1.0, 0.3706], ["N", 0.1667, 0.1667, 0.3706], ["N", 0.3333, 0.5, 0.3706], ["N", 0.5, 0.8333, 0.3706], ["N", 0.5, 0.3333, 0.3706], ["N", 0.6667, 0.6667, 0.3706], ["N", 0.8333, 1.0, 0.3706], ["N", 0.6667, 0.1667, 0.3706], ["N", 0.8333, 0.5, 0.3706], ["N", 0.0, 0.8333, 0.3706], ["N", 1.0, 0.3333, 0.3706], ["H", 0.3333, 1.0, 0.3484], ["H", 0.1667, 0.1667, 0.3484], ["H", 0.3333, 0.5, 0.3484], ["H", 0.5, 0.8333, 0.3484], ["H", 0.6667, 0.6667, 0.3484], ["H", 0.6667, 0.1667, 0.3484], ["H", 0.8333, 0.5, 0.3484], ["H", 0.0, 0.8333, 0.3484], ["H", 1.0, 0.3333, 0.3484], ["Ga", 0.9993, 0.4987, 0.007], ["Ga", 0.1647, 0.8323, 0.001], ["Ga", 0.9962, 0.9937, 1.0], ["Ga", 0.1667, 0.3289, 0.0001], ["Ga", 0.337, 0.6659, 0.9984], ["Ga", 0.3324, 0.1639, 0.9998], ["Ga", 0.5012, 0.4968, 0.0002], ["Ga", 0.6661, 0.8301, 0.0004], ["Ga", 0.4954, 0.9984, 0.9987], ["Ga", 0.6698, 0.3345, 0.9987], ["Ga", 0.8323, 0.662, 0.9991], ["Ga", 0.8298, 0.1624, 0.0013], ["N", 0.1691, 0.6655, 0.0135], ["N", 0.3314, 0.9986, 0.0148], ["N", 0.1637, 0.161, 0.0139], ["N", 0.3331, 0.4979, 0.0136], ["N", 0.4991, 0.8338, 0.0134], ["N", 0.5012, 0.3293, 0.0138], ["N", 0.6668, 0.6626, 0.014], ["N", 0.8319, 0.9975, 0.0144], ["N", 0.6638, 0.1649, 0.0132], ["N", 0.8339, 0.498, 0.0158], ["N", 0.9965, 0.8279, 0.0142], ["N", 0.0001, 0.3307, 0.0138], ["Ga", 0.1691, 0.6685, 0.0568], ["Ga", 0.3338, 0.0007, 0.0565], ["Ga", 0.1664, 0.1652, 0.0562], ["Ga", 0.3338, 0.5002, 0.056], ["Ga", 0.5, 0.8341, 0.0558], ["Ga", 0.5001, 0.3325, 0.056], ["Ga", 0.6668, 0.6659, 0.0562], ["Ga", 0.8331, 0.999, 0.0565], ["Ga", 0.6652, 0.1664, 0.0558], ["Ga", 0.8316, 0.5, 0.0575], ["Ga", 0.9991, 0.8324, 0.0563], ["Ga", 0.0003, 0.3316, 0.0571], ["N", 0.0, 0.5, 0.0704], ["N", 0.1667, 0.8333, 0.0704], ["N", 0.0, 0.0, 0.0704], ["N", 0.1667, 0.3333, 0.0704], ["N", 0.3333, 0.6667, 0.0704], ["N", 0.3333, 0.1667, 0.0704], ["N", 0.5, 0.5, 0.0704], ["N", 0.6667, 0.8333, 0.0704], ["N", 0.5, 0.0, 0.0704], ["N", 0.6667, 0.3333, 0.0704], ["N", 0.8333, 0.6667, 0.0704], ["N", 0.8333, 0.1667, 0.0704], ["Ga", 0.0, 0.5, 0.113], ["Ga", 0.1667, 0.8333, 0.113], ["Ga", 0.0, 0.0, 0.113], ["Ga", 0.1667, 0.3333, 0.113], ["Ga", 0.3333, 0.6667, 0.113], ["Ga", 0.3333, 0.1667, 0.113], ["Ga", 0.5, 0.5, 0.113], ["Ga", 0.6667, 0.8333, 0.113], ["Ga", 0.5, 0.0, 0.113], ["Ga", 0.6667, 0.3333, 0.113], ["Ga", 0.8333, 0.6667, 0.113], ["Ga", 0.8333, 0.1667, 0.113], ["N", 0.1667, 0.6667, 0.127], ["N", 0.3333, 1.0, 0.127], ["N", 0.1667, 0.1667, 0.127], ["N", 0.3333, 0.5, 0.127], ["N", 0.5, 0.8333, 0.127], ["N", 0.5, 0.3333, 0.127], ["N", 0.6667, 0.6667, 0.127], ["N", 0.8333, 1.0, 0.127], ["N", 0.6667, 0.1667, 0.127], ["N", 0.8333, 0.5, 0.127], ["N", 0.0, 0.8333, 0.127], ["N", 1.0, 0.3333, 0.127], ["Ga", 0.1667, 0.6667, 0.1695], ["Ga", 0.3333, 1.0, 0.1695], ["Ga", 0.1667, 0.1667, 0.1695], ["Ga", 0.3333, 0.5, 0.1695], ["Ga", 0.5, 0.8333, 0.1695], ["Ga", 0.5, 0.3333, 0.1695], ["Ga", 0.6667, 0.6667, 0.1695], ["Ga", 0.8333, 1.0, 0.1695], ["Ga", 0.6667, 0.1667, 0.1695], ["Ga", 0.8333, 0.5, 0.1695], ["Ga", 0.0, 0.8333, 0.1695], ["Ga", 1.0, 0.3333, 0.1695], ["N", 0.0, 0.5, 0.1835], ["N", 0.1667, 0.8333, 0.1835], ["N", 0.0, 0.0, 0.1835], ["N", 0.1667, 0.3333, 0.1835], ["N", 0.3333, 0.6667, 0.1835], ["N", 0.3333, 0.1667, 0.1835], ["N", 0.5, 0.5, 0.1835], ["N", 0.6667, 0.8333, 0.1835], ["N", 0.5, 0.0, 0.1835], ["N", 0.6667, 0.3333, 0.1835], ["N", 0.8333, 0.6667, 0.1835], ["N", 0.8333, 0.1667, 0.1835], ["Ga", 0.0, 0.5, 0.2261], ["Ga", 0.1667, 0.8333, 0.2261], ["Ga", 0.0, 0.0, 0.2261], ["Ga", 0.1667, 0.3333, 0.2261], ["Ga", 0.3333, 0.6667, 0.2261], ["Ga", 0.3333, 0.1667, 0.2261], ["Ga", 0.5, 0.5, 0.2261], ["Ga", 0.6667, 0.8333, 0.2261], ["Ga", 0.5, 0.0, 0.2261], ["Ga", 0.6667, 0.3333, 0.2261], ["Ga", 0.8333, 0.6667, 0.2261], ["Ga", 0.8333, 0.1667, 0.2261], ["N", 0.1667, 0.6667, 0.24], ["N", 0.3333, 1.0, 0.24], ["N", 0.1667, 0.1667, 0.24], ["N", 0.3333, 0.5, 0.24], ["N", 0.5, 0.8333, 0.24], ["N", 0.5, 0.3333, 0.24], ["N", 0.6667, 0.6667, 0.24], ["N", 0.8333, 1.0, 0.24], ["N", 0.6667, 0.1667, 0.24], ["N", 0.8333, 0.5, 0.24], ["N", 0.0, 0.8333, 0.24], ["N", 1.0, 0.3333, 0.24], ["H", 0.3333, 1.0, 0.2622], ["H", 0.1667, 0.1667, 0.2622], ["H", 0.3333, 0.5, 0.2622], ["H", 0.5, 0.8333, 0.2622], ["H", 0.6667, 0.6667, 0.2622], ["H", 0.6667, 0.1667, 0.2622], ["H", 0.8333, 0.5, 0.2622], ["H", 0.0, 0.8333, 0.2622], ["H", 1.0, 0.3333, 0.2622], ["Ta", 0.6465, 0.6269, 0.6687], ["O", 0.0462, 0.6714, 0.6999], ["O", 0.832, 0.1604, 0.9617], ["O", 0.5284, 0.855, 0.7408], ["Ta", 0.2666, 0.9484, 0.7687], ["O", 0.5127, 0.0404, 0.8666], ["O", 0.9201, 0.6032, 0.7727], ["O", 0.9176, 0.3433, 0.9124], ["O", 0.3933, 0.3169, 0.8229], ["O", 0.6714, 0.4759, 0.8149], ["O", 0.8986, 0.4724, 0.8729], ["B", 0.2747, 0.92, 0.6713], ["O", 0.1968, 0.7729, 0.7895], ["O", 0.1652, 0.3028, 0.9606], ["Ta", 0.8297, 0.1507, 0.9225], ["O", 0.9852, 0.1278, 0.9092], ["B", 0.6696, 0.5354, 0.7295], ["O", 0.0581, 0.0614, 0.6475], ["B", 0.1859, 0.0808, 0.6641], ["O", 0.176, 0.8508, 0.9617], ["O", 0.5812, 0.7226, 0.6977], ["O", 0.5253, 0.3453, 0.8755], ["O", 0.2994, 0.7073, 0.8633], ["B", 0.0604, 0.588, 0.6797], ["O", 0.106, 0.2455, 0.7541], ["B", 0.6282, 0.8311, 0.9356], ["O", 0.007, 0.5581, 0.6524], ["O", 0.3191, 0.1619, 0.6483], ["O", 0.6667, 0.0713, 0.7899], ["O", 0.6392, 0.7896, 0.9625], ["B", 0.3004, 0.28, 0.6994], ["O", 0.1698, 0.9544, 0.6744], ["B", 0.6889, 0.3644, 0.8083], ["O", 0.6426, 0.2558, 0.8268], ["Ta", 0.3238, 0.3573, 0.9379], ["B", 0.0457, 0.7771, 0.7159], ["O", 0.1398, 0.522, 0.6886], ["O", 0.853, 0.1484, 0.6494], ["O", 0.4927, 0.8585, 0.8248], ["B", 0.9386, 0.9295, 0.718], ["O", 0.963, 0.319, 0.8482], ["O", 0.4346, 0.0344, 0.7491], ["O", 0.7238, 0.114, 0.7401], ["B", 0.8111, 0.7694, 0.8689], ["O", 0.4466, 0.5627, 0.847], ["O", 0.3879, 0.0324, 0.8104], ["Ta", 0.5881, 0.0589, 0.8276], ["O", 0.3194, 0.1548, 0.9591], ["O", 0.7346, 0.4704, 0.7403], ["O", 0.626, 0.2037, 0.7003], ["B", 0.7561, 0.0964, 0.7678], ["O", 0.4783, 0.4536, 0.9612], ["B", 0.9405, 0.4291, 0.8494], ["O", 0.7439, 0.9384, 0.9219], ["O", 0.6582, 0.5292, 0.7], ["Ta", 0.3072, 0.9921, 0.9386], ["O", 0.9578, 0.952, 0.9614], ["Ta", 0.496, 0.6796, 0.7491], ["Ta", 0.9811, 0.1525, 0.675], ["B", 0.5431, 0.1004, 0.8931], ["O", 0.9881, 0.1249, 0.841], ["O", 0.1474, 0.8511, 0.7364], ["O", 0.8573, 0.8752, 0.8486], ["O", 0.337, 0.5192, 0.9206], ["Ta", 0.9665, 0.9551, 0.9214], ["O", 0.3234, 0.2612, 0.9047], ["B", 0.8014, 0.4833, 0.7656], ["O", 0.2137, 0.5541, 0.8089], ["O", 0.9653, 0.509, 0.8246], ["O", 0.9938, 0.2713, 0.7054], ["O", 0.4952, 0.503, 0.6476], ["B", 0.883, 0.4387, 0.9021], ["O", 0.322, 0.1264, 0.8639], ["B", 0.3889, 0.6466, 0.9348], ["O", 0.6139, 0.5983, 0.7459], ["Ta", 0.3866, 0.6656, 0.8261], ["O", 0.1432, 0.9843, 0.916], ["O", 0.4528, 0.1397, 0.9062], ["O", 0.5235, 0.0916, 0.6449], ["O", 0.4812, 0.6676, 0.7896], ["O", 0.6081, 0.9482, 0.6862], ["O", 0.1396, 0.355, 0.6527], ["B", 0.3052, 0.7846, 0.8843], ["O", 0.647, 0.8058, 0.6517], ["B", 0.901, 0.1777, 0.8447], ["O", 0.8656, 0.7981, 0.8964], ["O", 0.326, 0.6556, 0.9592], ["B", 0.1971, 0.4931, 0.663], ["O", 0.2665, 0.8437, 0.6473], ["O", 0.4599, 0.004, 0.9596], ["O", 0.5026, 0.759, 0.9213], ["B", 0.7943, 0.4992, 0.9478], ["O", 0.8891, 0.9818, 0.6964], ["O", 0.3089, 0.578, 0.7413], ["Ta", 0.1402, 0.3993, 0.7308], ["O", 0.7598, 0.0952, 0.8455], ["O", 0.9387, 0.8072, 0.7124], ["B", 0.9762, 0.995, 0.8406], ["B", 0.4017, 0.2179, 0.8872], ["O", 0.0912, 0.9921, 0.8312], ["O", 0.4174, 0.2726, 0.6985], ["B", 0.6084, 0.8331, 0.6793], ["Ta", 0.5517, 0.0238, 0.7186], ["O", 0.8805, 0.0999, 0.7735], ["O", 0.7077, 0.6381, 0.8619], ["O", 0.834, 0.6249, 0.9608], ["O", 0.1765, 0.1694, 0.6878], ["O", 0.7191, 0.3704, 0.9606], ["Ta", 0.5171, 0.2159, 0.6708], ["O", 0.6571, 0.1223, 0.9082], ["O", 0.221, 0.0775, 0.7806], ["O", 0.7516, 0.3656, 0.7826], ["O", 0.6474, 0.3684, 0.6494], ["O", 0.299, 0.8496, 0.9062], ["Ta", 0.0677, 0.5805, 0.7901], ["Ta", 0.5562, 0.4705, 0.8463], ["O", 0.2914, 0.389, 0.7101], ["O", 0.8384, 0.5074, 0.9192], ["O", 0.8126, 0.688, 0.6491], ["O", 0.2994, 0.6036, 0.6496], ["Ta", 0.2882, 0.1226, 0.8245], ["B", 0.9881, 0.1143, 0.7568], ["O", 0.9825, 0.0, 0.7435], ["O", 0.3795, 0.9707, 0.692], ["O", 0.0507, 0.4642, 0.7576]]}, "definitions": "The barrier for holes is the channel's valence edge less the insulator's, and that for electrons is the insulator's conduction edge less the channel's. By our own rule, the glass's valence edge passes over one filled level for every 20 anions, which in oxides usually puts it 0.2 to 0.7 eV under the highest, and with nitrogen can put it further. Its conduction edge passes over up to as many empty levels that are spread over fewer than ten atoms.", "run_times": ["r²SCAN and HSE06 on the channel's crystal (4 atoms): 11 s on 16 vCPUs (Intel Xeon).", "melt, quench and vibrations of the glass with PET-MAD, 6 runs (116 atoms): 1,143 to 2,749 s each on 4 vCPUs (AMD EPYC, Intel Xeon).", "r²SCAN relaxation of the glass in the DFT code, 6 runs (116 atoms): 215 to 746 s each on 16 vCPUs (AMD EPYC, Intel Xeon).", "levels of the glass in the DFT code, once with HSE06 and twice with dielectric-dependent PBE0, 6 runs (116 atoms): 225 to 488 s each on 16 vCPUs (AMD EPYC, Intel Xeon).", "melt and quench of the insulator on the channel with PET-MAD, 10 runs (293 atoms): 819 to 2,374 s each on 16 vCPUs (AMD EPYC, Intel Xeon).", "r²SCAN relaxation of the stack in the DFT code, 10 runs (383 atoms): 414 to 1,333 s each on 16 vCPUs (AMD EPYC, Intel Xeon)."]}